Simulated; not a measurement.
{"property": "binding of a point defect to a dislocation", "host": "C", "host_structure": "diamond-cubic", "dislocation": "90° Shockley partial", "burgers_vector": "1/6⟨112⟩, 1.45 Å long", "line": "⟨110⟩", "glide_plane": "{111}", "form": "glide set, with the double-period reconstruction", "defect": "As in place of C", "series": ["Substitutes for C, and its vacancy, at the 90° Shockley partial (double period) in diamond, by defect", "As in place of C at the dislocations of diamond, by dislocation", "Substitutional As at the 90° Shockley partial (double period) in diamond-cubic elements, by host"], "definition": "The defect's energy in the perfect crystal less that at its best place found at the core, each over the same cell without it, so that a positive value means attraction. The defect is defined by the atoms added and removed, and may take any shape. The main value has the Fermi level at the middle of each method's own gap, and on each side the charge that HSE06 makes stable there, among those found. The cores' own bands keep their filling.", "cell": "A periodic cell of 576 atoms, 10.1 Å long along the line, has two straight dislocations of opposite sign, joined by a ribbon of intrinsic stacking fault. Each lies 12 Å from the nearest other, and the cell was strained to cancel its mean stress, except along the line. One dislocation takes the defect.", "method": "Plane-wave PAW DFT in our DFT code, at 0 K, with no vibrations or spin–orbit coupling. Every run has a cutoff of 330 eV (the middle of its fade, and below the program's default for many elements) and Gaussian smearing of 0.01 eV. r²SCAN relaxed the structures, at its own lattice. The values in HSE06 and a dielectric-dependent r²SCAN hybrid (17.3% exact exchange, which is 1/ε∞ in r²SCAN) are single points on those. Each supercell's energy follows our DFT code's search for lower electronic states, magnetic ones included. The reference is a perfect supercell of 576 atoms with the same length along the line. Forces are under 0.02 eV/Å, at the k-point (¼, ¼, ¼). Charged cells have Kumagai and Oba's correction, with r²SCAN's static permittivity (a mean of 5.8), and the two cells are aligned by the potential at the atoms farthest from the cores. A charge counts only where our own test finds its carriers bound to the defect, and not spread through the cell or along a core. A carrier that only a hybrid's own relaxation would trap is missed.", "search": "At the core the learned potential PET-MAD made 79 relaxations, from unlike sites and from random leaps. At each charge of the main search another learned potential relaxed 56 starts. DFT relaxed 16 structures: the lowest of those and some sites picked for their strain or bonding, and at other charges its own lowest and some with a bond opened. The perfect crystal was searched likewise, with 3 in DFT.", "known_errors": "This kind of calculation missed its small check against measurements. In Si, r²SCAN binds neutral O 44% and neutral B 90% more strongly than measured, and neutral Au 53% more weakly, though measurements average over sites. A weaker check of sites, mostly against images of nitride alloys, passed with 9 of 10: in eight cases in GaN, AlN and diamond (four from one experiment) r²SCAN puts the solute on the observed side of the core, as its size alone would, and in GaN it picks the dislocation that gathers more Al, but not the one that gathers more Mg. Binding energies in other hosts, and the charge levels, are unchecked. In 15 repeats, a cell with 1.8 times the atoms changed r²SCAN's binding by 0.025 eV (3%) on average, and by up to 0.08 eV (20%) for a charged dopant in GaAs. In 5, a longer line changed it by 0.016 eV (1%) on average. In 29 random cases, two searches from different seeds, one twice as wide and neither with exchanges of atoms, gave main values within 0.05 eV in 25. For a vacancy and an interstitial in SiC they differed by 0.6 and 0.7 eV (19 and 66%). In 6 cases the energy at some charge differed by over 0.1 eV, so the other charges and the levels are less sure. On 67 bindings in 14 semiconductors, r²SCAN in VASP differed by 0.024 eV (2%) on average, and at most by 0.18 eV (43%), for Cu in InP. That leaves out five in which VASP ended in another spin state, and those in which it gave no value. In 58 tests of r²SCAN, PBEsol and RPBE on small cells, these settings gave forces within 0.5% of those at 600 eV with the default cores.", "charge": {"at_the_core": 1, "in_the_perfect_crystal": 1}, "binding_energy_eV": {"r²SCAN": 2.87, "HSE06": 2.88, "dielectric-dependent r²SCAN hybrid": 2.9}, "agreement": "All find attraction. They span 0.03 eV, or 1% of their mean size.", "by_charge": {"+1": {"r²SCAN at the core": "4 C at 1.79–1.87 Å, 0.0 μB", "r²SCAN in the perfect crystal": "4 C at 1.76 Å, 0.0 μB", "binding_eV": {"r²SCAN": 2.87, "HSE06": 2.88}}, "0": {"r²SCAN at the core": "5 C at 1.82–2.10 Å, 1.0 μB", "r²SCAN in the perfect crystal": "4 C at 1.76–1.77 Å, 1.0 μB", "binding_eV": {"r²SCAN": 4.88, "HSE06": 4.99}}, "−1": {"r²SCAN at the core": "5 C at 1.83–2.12 Å, 0.0 μB", "r²SCAN in the perfect crystal": "leaves electrons in a band"}}, "charge_levels": {"about": "Transitions between the charges that count, in eV above the perfect crystal's valence edge, so with no shallow, hydrogen-like ones. HSE06 has only the charges that r²SCAN makes stable, or nearly so, in or near its gap, at the core or in the crystal. The core's are given only within the window in which the clean core stays neutral, as judged by the clean array's bands and by opening a bond to trap two carriers.", "r²SCAN": {"crystal's_gap": 4.38, "in_the_perfect_crystal": {"+1/0": 4.22}, "window": [0.01, 3.88], "at_the_core": {"+1/0": 2.21, "0/−1": 3.1}, "binding_eV_with_the_Fermi_level_at_the_window's_ends": [2.87, 5.32]}, "HSE06": {"crystal's_gap": 5.29, "in_the_perfect_crystal": {"+1/0": 5.06}, "window": [0.01, 4.81], "at_the_core": {"+1/0": 2.96, "0/−1": 3.66}, "binding_eV_with_the_Fermi_level_at_the_window's_ends": [2.88, 5.89]}}, "by_place": {"about": "r²SCAN's binding at each unlike place that it relaxed, with the charge +1 there and in the perfect crystal.", "columns": ["x from the core's middle (Å)", "y", "the clean site's volume (% over the crystal's)", "nearest atoms", "binding (eV)"], "rows": [[1.5, 1.9, 11.8, "4 C at 1.79–1.87 Å", 2.87], [0.1, 1.5, 10.9, "4 C at 1.80–1.83 Å", 2.45], [-0.7, 2.0, 9.0, "4 C at 1.76–1.85 Å", 2.41], [-0.1, -0.2, 3.4, "5 C at 1.83–2.07 Å", 1.36], [0.5, 0.0, 3.7, "4 C at 1.73–1.81 Å", 1.16], [0.4, -0.6, 2.6, "4 C at 1.73–1.84 Å", 1.04], [5.8, -6.2, -0.3, "4 C at 1.76 Å", -0.07, "between the dislocations"], [-1.4, -2.7, -7.9, "4 C at 1.72–1.75 Å", -1.93]]}, "structures_in_r²SCAN": {"about": "Of the main states. Atoms are given in Å from the guest, with z along the line, and at the core y normal to {111}. The crystal's nearest neighbours are 1.54 Å apart. A Löwdin charge depends on its basis, and suits only a comparison of the two places.", "clean_core": {"period_ang": 5.03, "in_5.03_ang_of_line": {"rings_of_3_4_5_or_7_atoms": {"5": 4, "7": 8}, "atoms_without_their_four_usual_neighbours": {}}, "shortest_and_longest_bonds_ang": {"C–C": [1.48, 1.71]}, "least_and_greatest_bond_angle_deg": [94, 133]}, "at_the_core": {"ang_from_the_core's_middle": 2.4, "side": "away from the extra half-plane (stretched)", "clean_site's_Voronoi_volume_percent_over_the_crystal's": 11.8, "clean_site's_neighbours": {"C": 4}, "electron's_potential_energy_at_the_clean_site_over_the_far_atoms'_eV": -0.42, "nearest_atoms": "4 C at 1.79–1.87 Å", "ang_off_its_site": 0.08, "host_atoms_that_moved_over_0.3_bonds": 0, "Lowdin_charge_e": 1.25, "moment_added_to_the_cell_muB": 0.0, "charge_correction_eV": 0.19, "atoms": ["As 0.00 0.00 0.00", "C 0.99 -0.47 1.41", "C 1.02 -0.48 -1.42", "C 0.01 1.84 0.00", "C -1.79 -0.55 0.08", "C 0.13 0.12 -2.56", "C 1.07 -2.01 1.23", "C 0.13 0.12 2.58", "C -2.28 0.05 -1.25", "C 0.44 -2.61 -0.18", "C -2.29 0.05 1.34", "C -0.73 2.23 1.28", "C -0.73 2.24 -1.28", "C 2.38 0.15 1.28", "C 1.20 -2.02 -1.36", "C 1.52 2.25 0.00", "C 2.39 0.15 -1.29"]}, "in_the_perfect_crystal": {"nearest_atoms": "4 C at 1.76 Å", "ang_off_its_site": 0.0, "host_atoms_that_moved_over_0.3_bonds": 0, "Lowdin_charge_e": 1.35, "moment_added_to_the_cell_muB": 0.0, "charge_correction_eV": 0.2, "atoms": ["As 0.00 0.00 0.00", "C 0.83 -0.59 1.44", "C 0.83 -0.59 -1.44", "C -1.66 -0.59 0.00", "C 0.00 1.76 0.00", "C 0.01 -0.01 2.57", "C 0.01 -0.01 -2.57", "C -2.24 -0.01 1.28", "C -2.24 -0.01 -1.28", "C -0.74 2.11 1.28", "C -0.74 2.11 -1.28", "C 1.48 2.11 0.00", "C 2.23 -0.01 1.30", "C 2.23 -0.01 -1.30", "C -1.50 -2.10 0.00", "C 0.75 -2.10 1.30", "C 0.75 -2.10 -1.30"]}}, "run_times": ["r²SCAN relaxation of the host alone in the dipole's cell, with a search for lower electronic states, in our DFT code (576 atoms): 310 s on 8 vCPUs (AMD EPYC).", "a search of a defect's sites and shapes, with the learned potential PET-MAD, 2 runs (576 atoms): 233 to 441 s each on 16 vCPUs (Intel Xeon).", "r²SCAN relaxation of the defect in the dipole's cell, with a search for lower electronic states, in our DFT code, 16 runs (576 atoms): 15 to 30 s each on one H100.", "relaxations with a learned potential, and not DFT, 7 runs (576 atoms): 7 to 23 s each on one shared H100.", "r²SCAN relaxation of the host after the guest has left, in the dipole's cell, with a search for lower electronic states, in our DFT code, 4 runs (576 atoms): 15 to 17 s each on one H100.", "HSE06 single point of the defect in the dipole's cell, with a search for lower electronic states, in our DFT code, 3 runs (576 atoms): 24 to 25 s each on one H100.", "HSE06 single point of the host alone in the dipole's cell, with a search for lower electronic states, in our DFT code (576 atoms): 22 s on one H200.", "r²SCAN relaxation of carriers that the clean core traps, in the dipole's cell, with a search for lower electronic states, in our DFT code, 2 runs (576 atoms): 314 to 429 s each on 8 vCPUs (AMD EPYC).", "dielectric-dependent r²SCAN hybrid single point of the defect in the dipole's cell, with a search for lower electronic states, in our DFT code (576 atoms): 29 s on one H100.", "dielectric-dependent r²SCAN hybrid single point of the host alone in the dipole's cell, with a search for lower electronic states, in our DFT code (576 atoms): 29 s on one H100.", "r²SCAN relaxation of the host alone in the perfect supercell, with a search for lower electronic states, in our DFT code (576 atoms): 261 s on 8 vCPUs (AMD EPYC).", "r²SCAN relaxation of the defect in the perfect supercell, with a search for lower electronic states, in our DFT code, 3 runs (576 atoms): 305 to 657 s each on 8 vCPUs (AMD EPYC).", "HSE06 single point of the defect in the perfect supercell, with a search for lower electronic states, in our DFT code, 2 runs (576 atoms): 25 to 32 s each on one H200.", "HSE06 single point of the host alone in the perfect supercell, with a search for lower electronic states, in our DFT code (576 atoms): 25 s on one H200.", "dielectric-dependent r²SCAN hybrid single point of the defect in the perfect supercell, with a search for lower electronic states, in our DFT code (576 atoms): 36 s on one H200.", "dielectric-dependent r²SCAN hybrid single point of the host alone in the perfect supercell, with a search for lower electronic states, in our DFT code (576 atoms): 42 s on one H200."]}